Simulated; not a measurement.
{"formula": "OsBr2Cl8", "space_group": "C2/m", "property": "band gap", "method": {"name": "HSE06, without phonons or spin–orbit coupling", "program": "dft", "known_error": "In our one test on a magnet of a 4d or 5d metal HSE06's gap was about 2 eV wider than the measured one, and in 44 magnetic insulators of 3d metals it missed by 0.7 eV on average."}, "notes": ["Whether the gap is direct is judged in the zone of the magnetic cell, which is twice as large as the crystal's primitive cell and folds its bands.", "HSE06 with spin–orbit coupling isn't set up here for magnets.", "Spin–orbit coupling, which is left out, may change this gap.", "The remaining notes are on the crystal's structure and ground state.", "Without a U, r²SCAN+rVV10 can turn an insulating oxide or halide with moments into a metal.", "The magnetic orders were compared without spin–orbit coupling, which is strong on Os, and can change which is lowest.", "r²SCAN+rVV10 can give a metal moments that are too large, or that the real one lacks, and can choose the wrong order."], "caution": "The crystal's structure or ground state is in some doubt; see the notes after the results.", "structure": {"cell": {"a": 15.412, "b": 6.811, "c": 6.172, "beta": 110.09}, "sites": [["Os", "2a", 0, 0, 0], ["Br", "4i", 0.2621, 0, 0.4776], ["Cl", "4i", 0.084, 0, 0.3946], ["Cl", "4i", 0.4124, 0, 0.5693], ["Cl", "8j", 0.0954, 0.2352, 0.9429]], "relaxed_in": "r²SCAN+rVV10", "starting_structure": "a calculated one from the Alexandria database"}, "values": {"band_gap_eV": 0.39, "gap_type": "direct", "least_direct_gap_eV": 0.39, "band_gap_with_spin_orbit_eV": null}, "ground_state": {"method": "r²SCAN+rVV10", "program": "dft", "energy_above_hull_meV_per_atom": 30, "band_gap_eV": 0.0, "band_gap_with_spin_orbit_eV": 0.0, "magnetic_order": "antiferromagnetic"}, "notes_on_the_results": {"notes": ["The remaining notes are on the crystal's structure and ground state.", "In its magnetic order, a distortion shifts atoms by up to 0.01 Å, which is averaged out in the structure that is given.", "The ground state's Fermi level lies about 0.3 eV below a gap of about 0.6 eV, with 2 holes between them for every 22 atoms. The crystal's molecules are separate and have unpaired electrons, so the run could miss a gap that needs those to stay on their own molecules, or the molecules to distort or pair up."]}, "run_times": {"this_property": ["HSE06 single point with band energies, 3 runs (22 atoms, 18 k-points, spin-polarised): from 68 s to 74 s (both of those: bands at 14 k-points) on 32 vCPUs (Intel Xeon), summing to 3.5 min.", "PBEsol+U single point, 6 runs (22 atoms, 8 k-points, spin-polarised): 17 to 24 s each on 4 vCPUs (Intel Xeon), summing to 1.9 min.", "PBEsol+U search for the lowest filling of the orbitals (22 atoms, 8 k-points, spin-polarised, light settings): 16 s on 4 vCPUs (Intel Xeon).", "Together these used 2.0 vCPU-hours."]}}